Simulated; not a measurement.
{"formula": "TiVCAs", "space_group": "P6_3mc", "property": "optical response and colour of a metal", "method": {"name": "r²SCAN", "program": "dft", "known_error": "In our tests on 21 metals, its reflectance near 633 nm missed the measured one by 4 percentage points in the median, but by 19 to 28 in copper, TiN and AuAl₂, and in an earlier test by 38 in VN."}, "notes": ["The spectrum is that of independent particles, without local fields or spin–orbit coupling. The free electrons' damping isn't calculated, but taken as 0.1 eV. The transitions between bands are smeared by 0.1 eV, and their lifetimes, which would smooth peaks and dips, are left out.", "A reflectance is a flat surface's at normal incidence, and the colour is that of its mirror reflection in daylight. They and ε are means over polarisations. The film is free-standing and has that mean ε, and the sunlight is AM1.5G. The sphere is far smaller than the wavelength, and a value for a range is a mean over photon energy. The dip is the lowest clear local minimum from 390 to 750 nm, and its place is only rough.", "The lowest plasmon is taken as the first energy at which ε₁ rises through zero with an ε₂ under 2, or under 5 if that zero is sharp. The strongest peak of energy loss can lie far higher. Over 8 eV ε₁ often grazes zero, so the plasmon can be many eV wide, and another zero could have counted. Its energy hasn't been tested against measurement."], "values": {"unscreened_plasma_energy_of_free_electrons_eV": 2.43, "polarisation_of_plasmon_and_onset": "none, as they are those of the mean ε", "lowest_plasmon_eV": 21.46, "interband_onset_eV": null, "reflectance_percent": {"450 nm": 43, "550 nm": 49, "633 nm": 55, "650 nm": 55}, "permittivity_at_633_nm": {"ε1": -0.16, "ε2": 22}, "dip_in_reflectance": {"wavelength_nm": 420, "reflectance_percent": 41}, "interband_ε2": {"0.5 eV": 66, "0.75 eV": 52, "1 eV": 44, "1.25 eV": 37, "1.5 eV": 27, "2 eV": 21, "3 eV": 12, "5 eV": 13}, "plasmonic_quality_−ε1/ε2_at_633_nm": 0.01, "colour_CIELAB": {"L*": 76, "a*": 2, "b*": 8, "C*": 8}, "sunlight_absorbed_by_an_opaque_piece_percent": 45, "daylight_through_a_10_nm_film_percent": 27, "width_of_hyperbolic_range_eV": 0.0, "absorption_of_a_small_sphere_in_water_um2_per_um3": {"400 to 700 nm": 14, "700 to 1350 nm": 4.5}, "mean_interband_ε2_from_800_to_2500_nm": 44}, "structure": {"cell": {"a": 3.156, "c": 11.558}, "sites": [["Ti", "2b", "1/3", "2/3", 0], ["V", "2b", "1/3", "2/3", 0.3134], ["C", "2a", 0, 0, 0.4031], ["As", "2b", "1/3", "2/3", 0.6642]], "relaxed_in": "r²SCAN", "starting_structure": "a calculated one from the Open Quantum Materials Database"}, "ground_state": {"method": "r²SCAN", "program": "dft", "energy_above_hull_meV_per_atom": 0, "magnetic_order": "none"}, "notes_on_the_results": {"notes": ["The free electrons' plasma energy is 2.43 eV (2.4 across c and 2.5 along c). The mean ε₁ first rises through zero at 0.25 eV, but with an ε₂ of 93 that is too damped to count as a plasmon. The lowest zero that is sharp, or has little loss, is the plasmon at 21.46 eV.", "Up to 8 eV, the mean ε₂ of the transitions between bands has a local peak of 17 at 3.4 eV. It is already over 1 at 0.3 eV, the lowest energy that is looked at, so no onset is given. A clear window, in which it stays under 1 just above the plasmon, is looked for only where the plasmon lies under 5 eV.", "At 633 nm, by axis, ε is 2.1 + 20i across c and −4.6 + 26i along c. Depending on the polarisation, it reflects 52% across c and 61% along c, a contrast of 9 points.", "The absorption of a small sphere of it in water has no strong, clear peak between 0.5 and 5 eV, but rises to 40 μm² per μm³ by 5 eV. The sphere's plasmon needs ε₁ near −3.5 and a small ε₂.", "From 1.21 eV to 2.84 eV, ε₁ is negative for one polarisation and positive for another, and that is the widest of several such stretches. But to count as hyperbolic it has to be larger in size than ε₂ in both, and no such range is 0.05 eV wide. Within that stretch it comes nearest at 2.48 eV, where ε is 5.6 + 13i across c and −5.2 + 14i along c."]}, "run_times": {"this_property": ["r²SCAN single point with independent-particle optics (8 atoms, 784 k-points, 53 empty bands): 9.2 min on 4 vCPUs (AMD EPYC)."]}}